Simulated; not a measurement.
{"formula": "Mg3PdGa", "space_group": "Pmmn", "property": "orbital make-up of the electronic states", "method": {"name": "r²SCAN, with Löwdin's projections of the states", "program": "our DFT code", "known_error": "In our tests on 61 crystals, our DFT code and VASP agreed within 0.05 eV on a centre and 1 point on a share nine times in ten, but another choice of orbitals often changes a share by 10 to 60% of itself, and typically moves a centre by 0.1 eV, or by 0.3 for an early metal's d and 0.7 for a metal's p."}, "notes": ["Our DFT code projects the states on free atoms' orbitals, made orthogonal by Löwdin's method, and our own script averages over energy, so counts and shares are approximate.", "A shell's centre is the mean energy of the middle 80% of its filled states, over all its element's atoms, and its marks are the means around their 10% and 90% points. Its count includes its share of the bonds, so a formally empty shell has one too.", "Energies are from the Fermi level, and states are counted down to −12 eV, or −17 for Ga 4s and Ga 4p. A shell may have gaps between its marks, so its centre is a mean and needn't be a level. Weight in a distant band can pull a mark far out, and the centre too.", "Densities of states are of both spins, and are converged to about 5%, except beside narrow peaks and in dips. Those at the Fermi level are averaged over about 0.1 eV, so beside a steep edge they take in its tail."], "caution": "Some of these results are doubtful; see the notes after them.", "values": {"filled_shells": {"Pd 4d": {"electrons_per_atom": 9.6, "centre_eV": -3.47, "lower_mark_eV": -4.3, "upper_mark_eV": -2.4}, "Ga 4s": {"electrons_per_atom": 1.6, "centre_eV": -6.58, "lower_mark_eV": -8.2, "upper_mark_eV": -2.2}, "Ga 4p": {"electrons_per_atom": 3.5, "centre_eV": -2.45, "lower_mark_eV": -5.0, "upper_mark_eV": -0.5}}, "states_at_the_fermi_level_per_eV_per_atom": 0.33, "mean_states_per_eV_per_atom_in_ranges_from_the_fermi_level": {"−1.5 to 0 eV": 0.38, "−0.3 to 0 eV": 0.36, "0 to 0.3 eV": 0.3, "0 to 1.5 eV": 0.26}, "shares_at_the_fermi_level_percent": {"Ga 4p": 40, "Pd 4d": 9, "Ga 4s": 4, "the rest": 46}, "states_at_the_fermi_level_per_eV_per_atom_of_its_element": {"Pd 4d": 0.15, "Ga 4s": 0.066, "Ga 4p": 0.66}}, "structure": {"origin_choice": 2, "cell": {"a": 4.435, "b": 7.75, "c": 5.449}, "sites": [["Mg", "2a", 0.25, 0.25, 0.2449], ["Mg", "4e", 0.25, 0.0562, 0.7306], ["Pd", "2b", 0.25, 0.75, 0.4942], ["Ga", "2b", 0.25, 0.75, 0.0348]], "relaxed_in": "r²SCAN", "starting_structure": "a calculated one from the Alexandria database"}, "ground_state": {"method": "r²SCAN", "program": "our DFT code", "energy_above_hull_meV_per_atom": 27, "magnetic_order": "none"}, "notes_on_the_results": {"notes": ["Within 1.5 eV of the Fermi level the density of states, per eV and atom and averaged over about 0.1 eV, is highest (0.46) at −0.65 eV. Within 1.5 eV of the Fermi level it is lowest (0.22) at +0.50 eV.", "The rest of the states lies in shells that aren't named, such as most elements' outer s, or in no orbital, as between the atoms. At the Fermi level it is so large that the named shells are a poor description. Most metals' empty p shells aren't projected on, so their neighbours' counts and shares take in part of that weight."]}, "run_times": {"this_property": ["Our DFT code, r²SCAN single point with density of states (10 atoms, 280 k-points, 1,620-point k-mesh for the density of states): 21 s on 16 vCPUs (AMD EPYC)."]}}